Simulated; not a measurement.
{"material": "amorphous Ge₃₁As₁₉Se₅₀", "family": "infrared chalcogenide glasses", "design": {"base": "Se", "second": "As", "second_percent": 19, "third": "Ge", "third_percent": 31, "fourth": null, "fourth_percent": 0}, "nominal_atomic_percent": {"As": 19.0, "Ge": 31.0, "Se": 50.0}, "method": "One cell of this glass, which learned potentials quenched from the melt and DFT then relaxed. One cell's values scatter about the glass's. The melts were cooled under a load, which was chosen to bring six trial glasses near their measured densities. So fast a quench leaves more disorder than a real glass has, and the composition may really crystallise or unmix. VASP then calculated the cells in r²SCAN+rVV10 at one k-point, without spin. A cell counts as relaxed if no force is over 0.15 eV/Å. A learned potential proposes how the ions follow a strain or a field, and directions in which it slides are pinned. That can leave one cell's modulus a fifth too high. The moduli are Voigt's averages, an upper bound. Neighbours are counted within 0.4 Å of the sum of their covalent radii but not across four-membered rings, and their means are over the atoms. The mean bond length averages each kind of bond's median. The formation energy is from the elements' crystals and molecules, whose runs had their own cutoff and k-meshes, with no correction. The electrons' responses are plain r²SCAN's. The spectrum is of independent electrons on a finer mesh, with the empty bands raised by HSE06's shift. Tauc's line is fitted where α is 100,000 to 400,000 per cm. The index is at 1550 nm, from that spectrum alone. The index leaves out the defects' absorption, below the Tauc gap or under 0.25 eV in r²SCAN. A nearly gapless cell's index can be a fifth from the others'.", "check_against_measurements": {"summary": "Against measurements on chalcogenide films and glasses, this method's mean error, and its root-mean-square error in a change, were: density 3% low and 4% (32 cases, and 1 with no value); Young's modulus 14% low and 20% (32 cases); index 7% high and 11% (18 cases); dielectric constant κ 4% high and 24% (8 cases, and 2 with no value); Tauc gap 22% low and 29% (27 cases). Over amorphous materials of all sorts, they were 1% high and 2% for 50 bond lengths, and 1% high and 13% for 53 coordination numbers. Between like materials the Tauc gap did no better than predicting no change. There were too few cases to judge dielectric constant κ. No formation energy or thermal conductivity was compared.", "properties": {"density": {"bar": "met", "least_change_taken_as_resolved": "10%"}, "Young's modulus": {"bar": "missed, with an error in a change of 20%, against a bar of 13% and 44% for predicting no change", "least_change_taken_as_resolved": "22%"}, "refractive index": {"bar": "missed, with an error in a change of 11%, against a bar of 3.5% and 22% for predicting no change", "least_change_taken_as_resolved": "13%"}, "mean bond length": {"bar": "missed, with an error in a change of 2.7% among films, against a bar of 2% and 22% for predicting no change", "least_change_taken_as_resolved": "4%"}, "mean coordination number": {"bar": "missed, with an error in a change of 13% (15% among films), against a bar of 10% and 69% for predicting no change", "least_change_taken_as_resolved": "17%"}}, "failed": {"Tauc gap, between like materials": "an error in a change of 29%, against a bar of 9% and 24% for predicting no change"}}, "atoms_in_the_cell": {"As": 18, "Ge": 30, "Se": 48}, "density_g_per_cm3": 4.53, "youngs_modulus_gpa": 22.58, "mean_coordination": 2.812, "mean_bond_length_angstrom": 2.435, "formation_energy_ev_per_atom": -0.107, "static_dielectric_constant": 13.41, "refractive_index": 3.078, "tauc_gap_ev": 1.07, "bulk_modulus_gpa": 16.594, "shear_modulus_gpa": 8.867, "electronic_dielectric_constant": 8.612, "hse06_gap_between_levels_at_gamma_ev": 0.942, "failures": [], "structure_from_the_learned_potential": {"cubic_cell_side_angstrom": 13.869, "positions_angstrom": {"As": [[13.639, 2.773, 0.47], [9.6, 0.82, 2.104], [12.931, 13.558, 12.995], [11.584, 1.109, 11.425], [5.998, 11.523, 11.543], [4.471, 10.281, 13.11], [3.885, 11.199, 2.634], [7.41, 8.278, 12.825], [7.525, 6.135, 4.212], [12.984, 1.687, 4.971], [11.034, 10.349, 11.178], [2.357, 3.127, 11.666], [6.942, 9.423, 10.66], [12.102, 13.731, 6.445], [1.739, 1.521, 13.462], [11.386, 11.677, 13.298], [8.526, 7.693, 2.633], [13.027, 9.802, 9.845]], "Ge": [[6.829, 10.037, 0.618], [9.774, 4.706, 10.548], [9.403, 1.774, 12.44], [4.43, 7.039, 9.413], [5.097, 12.068, 9.278], [8.416, 13.033, 0.658], [12.726, 4.764, 3.576], [7.983, 2.931, 5.444], [2.363, 9.328, 3.207], [9.229, 13.526, 4.293], [3.041, 4.259, 0.98], [1.258, 10.204, 0.14], [1.569, 5.404, 8.513], [1.36, 9.281, 6.349], [11.465, 7.521, 4.849], [7.987, 6.068, 7.726], [4.788, 4.93, 6.521], [12.554, 3.225, 12.149], [6.249, 4.626, 2.734], [1.109, 12.46, 4.573], [2.492, 12.536, 11.634], [0.898, 2.437, 6.545], [9.017, 10.317, 9.662], [2.563, 0.889, 8.743], [9.382, 4.583, 4.218], [13.837, 4.713, 10.473], [12.42, 7.583, 10.651], [7.264, 12.415, 7.168], [11.711, 10.121, 7.596], [7.327, 1.723, 1.834]], "Se": [[3.914, 4.63, 12.655], [6.345, 8.643, 2.547], [9.252, 2.506, 9.966], [9.743, 8.668, 8.188], [5.851, 10.552, 7.61], [12.928, 8.075, 6.702], [12.812, 9.972, 0.403], [2.689, 12.287, 9.012], [11.197, 12.276, 4.734], [8.874, 10.922, 1.544], [2.18, 9.969, 11.805], [11.71, 5.683, 9.237], [0.275, 0.449, 3.33], [6.108, 2.379, 3.933], [0.733, 4.9, 1.061], [6.847, 3.629, 7.414], [10.607, 4.054, 2.32], [2.081, 8.221, 1.144], [0.211, 13.002, 10.977], [9.456, 8.789, 4.648], [7.846, 6.035, 10.224], [3.883, 1.533, 10.627], [10.759, 4.78, 12.715], [11.043, 5.271, 5.761], [5.023, 7.97, 12.781], [3.481, 12.448, 4.621], [7.28, 12.235, 4.783], [4.073, 5.53, 2.667], [9.243, 12.416, 8.537], [9.262, 1.125, 6.211], [3.818, 4.561, 8.869], [2.045, 7.75, 8.59], [0.35, 1.797, 8.812], [2.769, 7.84, 4.946], [10.625, 8.191, 12.126], [6.137, 13.776, 0.93], [0.308, 6.636, 11.893], [0.967, 4.81, 6.283], [7.118, 3.797, 0.68], [3.219, 1.964, 1.402], [12.649, 7.192, 2.905], [3.153, 1.547, 6.541], [8.887, 13.152, 12.212], [5.993, 0.221, 8.342], [0.274, 10.335, 3.871], [0.261, 12.52, 6.786], [5.753, 7.171, 7.245], [2.195, 12.182, 1.178]]}}, "structure_relaxed_by_dft": {"cubic_cell_side_angstrom": 13.895, "positions_angstrom": {"As": [[13.548, 2.763, 0.578], [9.599, 0.85, 2.12], [12.967, 13.518, 13.058], [11.592, 1.168, 11.637], [6.056, 11.602, 11.605], [4.544, 10.365, 13.178], [3.833, 11.191, 2.574], [7.494, 8.228, 12.792], [7.556, 6.058, 4.212], [13.067, 1.723, 4.974], [11.043, 10.4, 11.133], [2.279, 3.128, 11.6], [6.95, 9.469, 10.705], [12.187, 13.809, 6.467], [1.572, 1.547, 13.443], [11.396, 11.619, 13.315], [8.569, 7.649, 2.67], [13.037, 9.742, 9.848]], "Ge": [[6.926, 9.987, 0.583], [9.655, 4.726, 10.759], [9.389, 1.688, 12.654], [4.527, 7.146, 9.327], [5.086, 12.086, 9.327], [8.434, 13.02, 0.727], [12.891, 4.73, 3.617], [8.039, 2.92, 5.47], [2.283, 9.362, 3.159], [9.248, 13.563, 4.342], [2.98, 4.243, 1.023], [1.314, 10.198, 0.011], [1.498, 5.615, 8.382], [1.545, 9.351, 6.426], [11.542, 7.476, 4.92], [8.13, 6.166, 7.774], [4.897, 4.98, 6.506], [12.418, 3.397, 12.336], [6.24, 4.616, 2.708], [1.06, 12.431, 4.534], [2.451, 12.59, 11.619], [1.032, 2.535, 6.45], [9.012, 10.304, 9.645], [2.643, 0.949, 8.729], [9.465, 4.524, 4.243], [13.797, 4.592, 10.55], [12.371, 7.535, 10.696], [7.267, 12.411, 7.183], [11.734, 10.085, 7.593], [7.33, 1.727, 1.804]], "Se": [[3.642, 4.765, 12.672], [6.4, 8.625, 2.533], [8.997, 2.513, 10.282], [9.725, 8.625, 8.185], [5.846, 10.554, 7.657], [13.028, 8.062, 6.736], [12.902, 9.891, 0.193], [2.686, 12.368, 9.015], [11.246, 12.335, 4.776], [8.879, 10.948, 1.696], [2.292, 9.996, 11.734], [11.591, 5.579, 9.376], [0.294, 0.454, 3.322], [6.151, 2.398, 3.905], [0.656, 4.893, 1.169], [6.943, 3.672, 7.426], [10.685, 3.957, 2.368], [2.093, 8.22, 1.093], [0.106, 12.99, 10.974], [9.513, 8.718, 4.722], [7.757, 6.048, 10.231], [3.945, 1.603, 10.606], [10.462, 4.842, 12.974], [11.127, 5.216, 5.811], [5.082, 8.012, 12.868], [3.451, 12.459, 4.547], [7.333, 12.198, 4.807], [4.032, 5.488, 2.734], [9.285, 12.381, 8.499], [9.226, 1.074, 6.307], [3.84, 4.708, 8.807], [2.237, 8.086, 8.523], [0.453, 1.89, 8.732], [2.893, 7.956, 4.918], [10.577, 8.279, 12.126], [6.148, 13.774, 0.932], [0.251, 6.649, 11.911], [1.237, 4.843, 5.974], [7.054, 3.779, 0.63], [3.167, 1.917, 1.267], [12.672, 7.159, 2.932], [3.243, 1.533, 6.517], [8.909, 13.091, 12.312], [6.031, 0.198, 8.401], [0.186, 10.374, 3.732], [0.27, 12.524, 6.781], [5.894, 7.234, 7.186], [2.164, 12.206, 1.088]]}}, "run_times": ["melt and quench on a learned NEP in LAMMPS, and an anneal on PET-MAD-S 1.6, 6 runs (96 to 104 atoms): 944 to 1,083 s each on 4 vCPUs (AMD EPYC).", "r²SCAN+rVV10 relaxation in VASP, 6 runs (96 to 104 atoms): 519 to 1,645 s each on 16 vCPUs (AMD EPYC, Intel Xeon).", "r²SCAN response to a field in VASP, 4 runs (96 to 104 atoms): 1,983 to 3,139 s each on 16 vCPUs (AMD EPYC).", "r²SCAN+rVV10 force constants in VASP, 4 runs (96 to 104 atoms): 360 to 1,932 s each on 16 vCPUs (AMD EPYC, Intel Xeon).", "r²SCAN+rVV10 elastic constants in VASP, 6 runs (96 to 104 atoms): 647 to 1,002 s each on 16 vCPUs (AMD EPYC, Intel Xeon).", "HSE06 levels in VASP, 4 runs (96 to 104 atoms): 138 to 242 s each on 16 vCPUs (AMD EPYC, Intel Xeon).", "r²SCAN optical spectrum in VASP, 4 runs (96 to 104 atoms): 487 to 743 s each on 16 vCPUs (AMD EPYC, Intel Xeon)."]}